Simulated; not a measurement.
{"formula": "Zr5Sb4", "space_group": "P6_3/mcm", "property": "electric field gradients and quadrupole couplings", "method": {"name": "r²SCAN", "program": "dft", "known_error": "In our tests on 74 crystals, 83 quadrupole couplings of various elements lay typically 10% from the measured ones, and within 25% four times in five, though small ones can be far off."}, "notes": ["The gradients are for atoms at rest. Vzz is the tensor's principal value of largest size. A coupling is the size of eQVzz/h, for the isotope's tabulated quadrupole moment Q (Stone, IAEA, INDC(NDS)-0833, 2021). A site's number counts its element's sites in the structure's order.", "Spin–orbit coupling is left out, which can move the gradients at and beside Sb. In our tests it moved some heavy elements' by next to nothing, and Bi's in Bi₂Se₃ by over half."], "caution": "Some of these results are doubtful; see the notes after them.", "values": {"sites": {"Zr1": {"Vzz_1e21_V_per_m2": -1.97, "asymmetry": 0.0, "isotope": "91Zr", "quadrupole_coupling_size_MHz": 8.37, "highest_NQR_line_MHz": 2.51}, "Zr2": {"Vzz_1e21_V_per_m2": 4.21, "asymmetry": 0.8, "isotope": "91Zr", "quadrupole_coupling_size_MHz": 17.9, "highest_NQR_line_MHz": 4.9}, "Sb1": {"Vzz_1e21_V_per_m2": 27.1, "asymmetry": 0.0, "Vzz_axis": "along c (towards a neighbouring Sb)", "isotope": "121Sb", "quadrupole_coupling_size_MHz": 356, "highest_NQR_line_MHz": 107}, "Sb2": {"Vzz_1e21_V_per_m2": -4.29, "asymmetry": 0.89, "Vzz_axis": "at right angles to c (towards a neighbouring Zr)", "isotope": "121Sb", "quadrupole_coupling_size_MHz": 56.3, "highest_NQR_line_MHz": 15.1}}}, "structure": {"cell": {"a": 8.821, "c": 5.942}, "sites": [["Zr", "4d", "1/3", "2/3", 0], ["Zr", "6g", 0.2807, 0, 0.25], ["Sb", "2b", 0, 0, 0], ["Sb", "6g", 0.6105, 0, 0.25]], "relaxed_in": "r²SCAN", "starting_structure": "a calculated one from the Materials Project"}, "ground_state": {"method": "r²SCAN", "program": "dft", "energy_above_hull_meV_per_atom": 49, "magnetic_order": "none"}, "notes_on_the_results": {"notes": ["By Löwdin's projections, Sb1's p orbital along the axis of Vzz holds 1.03 electrons, and the two across it 1.29 each on average; Sb2's p orbital along the axis of Vzz holds 1.22 electrons, and the two across it 1.23 each on average. These counts move charge from anions to cations, so they compare only between sites with like neighbours, and to about 0.03 electron. In our tests such counts followed large changes of a gradient, but not always those of about 10%.", "At Zr1 and Zr2, a coarser mesh of k-points may change the gradient by up to a quarter, or by 0.04 × 10²¹ V/m² where it is small.", "Where the asymmetry is near 1, Vzz's sign and axis say little."]}, "run_times": {"this_property": ["r²SCAN single point with electric field gradients, 2 runs (18 atoms): 11 s (324 k-points) and 17 s (704 k-points) on 16 vCPUs (AMD EPYC).", "r²SCAN single point (18 atoms, 324 k-points): 16 s on 16 vCPUs (AMD EPYC).", "Together these used 12 vCPU-minutes."]}}